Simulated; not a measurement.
{"formula": "LaNi4Sn6", "space_group": "Fmm2", "property": "relaxed structure and formation energy", "method": {"name": "r²SCAN", "program": "dft", "known_error": "On alloys and other crystals with few anions or none in our tests, it missed measured formation enthalpies by 0.05 eV per atom and volumes by 1.5% on average. Its competing phases and elements may have used any of our builds. Put on one zero, their energies agreed within 0.13 meV per atom in nine of ten, but about one magnetic run in fifty ended in another state."}, "notes": ["A learned potential took the relaxation's first steps, and DFT finished it. No distortion of lower symmetry was looked for, except any that an order of spins or orbitals brings, so the crystal may be unstable against one.", "The values with spin–orbit coupling rest on a further run, with no atom moved. All the others leave it out.", "The hull is built from a list of measured and predicted phases of these elements, in the same method. Most of those were relaxed by a learned potential and then loosely by DFT, which in a few left the potential's cell as it was.", "In our tests the cohesive energies of 22 transition metals missed by 0.4 eV per atom on average, and a compound carries its elements' errors in proportion.", "The states at the Fermi level are averaged over about 0.1 eV.", "A label such as Ni1 counts that element's sites, in the structure's order.", "The formation energy is relative to double hcp La, ferromagnetic fcc Ni and grey Sn.", "Our list of phases has no other structure of this formula, so none was compared.", "r²SCAN puts grey tin, the reference for Sn, about 0.1 eV per atom too far below white tin, the metal (against the real difference in Mehl et al., arXiv:2010.07168). So a metal's formation energy can be about 0.1 eV too high for each Sn atom, as our fit to measured intermetallics also finds, with a wide scatter. That changes its energy above the hull only where elemental Sn is a competing phase."], "structure": {"cell": {"a": 9.402, "b": 9.983, "c": 9.316}, "sites": [["La", "4a", 0, 0, 0], ["Ni", "8c", 0, 0.1685, 0.4249], ["Ni", "8d", 0.1555, 0, 0.5869], ["Sn", "8b", 0.25, 0.25, 0.0053], ["Sn", "8c", 0, 0.1896, 0.7068], ["Sn", "8d", 0.1821, 0, 0.3048]], "relaxed_in": "r²SCAN", "before_relaxation": {"source": "a calculated one from the Alexandria database", "space_group": "Fmm2", "cell": {"a": 9.518, "b": 9.967, "c": 9.453}, "sites": [["La", "4a", 0, 0, 0], ["Ni", "8c", 0, 0.166, 0.4268], ["Ni", "8d", 0.1567, 0, 0.5829], ["Sn", "8b", 0.25, 0.25, 0.0046], ["Sn", "8c", 0, 0.1894, 0.7089], ["Sn", "8d", 0.1835, 0, 0.3007]]}}, "values": {"formation_energy_eV_per_atom": -0.277, "energy_above_hull_meV_per_atom": 104, "cohesive_energy_eV_per_atom": 4.1, "band_gap_eV": 0.0, "states_at_fermi_level_per_eV_per_atom": 0.47, "unenhanced_sommerfeld_coefficient_mJ_per_K2_per_mol_of_atoms": 1.11, "density_g_per_cm3": 8.25, "volume_Å3_per_atom": 19.87, "magnetic_order": "none", "formation_energy_with_spin_orbit_eV_per_atom": -0.276, "band_gap_with_spin_orbit_eV": 0.0, "states_at_fermi_level_with_spin_orbit_per_eV_per_atom": 0.47, "dimensions_of_bonding": 3, "is_polar": true, "nearest_neighbours_Å": {"Ni–Sn": 2.48, "La–Sn": 3.32}, "neighbours": {"La": "12 Sn at 3.32 to 3.65 Å and 4 Ni (2 at 3.34 and 2 at 3.38 Å)", "Ni1": "6 Sn at 2.48 to 2.65 Å, 2 Ni at 2.69 Å and 1 La at 3.38 Å [1 more Ni at 3.36 Å]", "Ni2": "6 Sn (1 at 2.54, 3 at 2.64 and 2 at 2.76 Å), 3 Ni (2 at 2.69 and 1 at 2.92 Å) and 1 La at 3.34 Å", "Sn1": "4 Ni (2 at 2.60 and 2 at 2.76 Å), 4 Sn (2 at 3.07 and 2 at 3.18 Å) and 2 La at 3.43 Å", "Sn2": "4 Ni (1 at 2.48, 1 at 2.63 and 2 at 2.64 Å), 2 Sn at 3.07 Å and 2 La at 3.32 and 3.65 Å", "Sn3": "4 Ni (1 at 2.54, 1 at 2.64 and 2 at 2.65 Å), 3 Sn (2 at 3.18 and 1 at 3.42 Å) and 2 La at 3.32 and 3.50 Å"}, "lowest_mixture_of_other_formulas": [{"formula": "NiSn", "space_group": "P6_3/mmc", "share_of_atoms": 0.545, "formation_energy_eV_per_atom": -0.21}, {"formula": "LaNiSn3", "space_group": "Cmmm", "share_of_atoms": 0.455, "formation_energy_eV_per_atom": -0.586, "structure_is_from": "OQMD"}], "energy_above_that_mixture_meV_per_atom": 104}, "notes_on_the_results": {"notes": ["No lower state came from starting with parallel or opposed spins."]}, "run_times": {"relaxation_and_ground_state": ["The learned potential PET-OMat, first guess at the structure, which DFT may not use (11 atoms): 13 s on 4 vCPUs (AMD EPYC).", "r²SCAN single point, 7 runs (11 atoms): from 29 s (144 k-points, light settings) to 97 s (432 k-points) on 4 vCPUs (Intel Xeon), summing to 7.1 min.", "r²SCAN single point, 4 runs (spin-polarised, light settings): from 9 s (22 atoms, 72 k-points) to 13 s (11 atoms, 144 k-points) on 16 vCPUs (AMD EPYC), summing to 43 s.", "r²SCAN relaxation (11 atoms, 6×6×6 k-mesh, 8 steps): 24 s on 16 vCPUs (AMD EPYC).", "r²SCAN single point with band energies (11 atoms, 6×6×6 k-mesh, bands at 171 k-points): 39 s on 16 vCPUs (Intel Xeon).", "r²SCAN single point with density of states (11 atoms, 105 k-points, 840-point k-mesh for the density of states): 13 s on 16 vCPUs (AMD EPYC).", "r²SCAN+SOC single point with density of states (11 atoms, 105 k-points, 840-point k-mesh for the density of states): 39 s on 16 vCPUs (AMD EPYC).", "Together these used 71 vCPU-minutes."]}}